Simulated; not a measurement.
{"formula": "V6RhAu", "space_group": "Pm-3", "property": "altermagnetism and spin splitting", "method": {"name": "r²SCAN", "program": "dft", "known_error": "Its classing of a given order agreed with a second analysis for all 137 antiferromagnets in our tests, so it is as sure as the calculated order and structure."}, "notes": ["The values leave out spin–orbit coupling.", "The remaining notes are on the crystal's structure and ground state.", "r²SCAN can give a metal moments that are too large, or that the real one lacks, and can choose the wrong order."], "structure": {"cell": {"a": 4.805}, "sites": [["V", "6f", 0.2443, 0, 0.5], ["Rh", "1a", 0, 0, 0], ["Au", "1b", 0.5, 0.5, 0.5]], "relaxed_in": "r²SCAN", "starting_structure": "a calculated one, made by putting other elements into a structure from the Materials Project or the Crystallography Open Database and relaxing it with the learned potential PET-OMat"}, "values": {"is_altermagnet": false, "largest_spin_moment_within_a_sphere_μB": 0.77}, "ground_state": {"method": "r²SCAN", "program": "dft", "energy_above_hull_meV_per_atom": 24, "magnetic_order": "antiferromagnetic"}, "notes_on_the_results": {"notes": ["In the calculated order, spins are opposed in all of the V–V pairs at 2.35 Å and in all at 2.46 Å. The real crystal's pattern can be another.", "It isn't an altermagnet, since an inversion takes one spin's atoms to the other's, which makes the two spins' bands the same at every k-point. None of the orders that were searched is one."]}}